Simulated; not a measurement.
{"formula": "CaY5Zn6", "space_group": "Cmmm", "property": "electric field gradients and quadrupole couplings", "method": {"name": "r²SCAN", "program": "dft", "known_error": "In our tests on 74 crystals, 83 quadrupole couplings of various elements lay typically 10% from the measured ones, and within 25% four times in five, though small ones can be far off."}, "notes": ["The gradients are for atoms at rest. Vzz is the tensor's principal value of largest size. A coupling is the size of eQVzz/h, for the isotope's tabulated quadrupole moment Q (Stone, IAEA, INDC(NDS)-0833, 2021). A site's number counts its element's sites in the structure's order."], "caution": "Some of these results are doubtful; see the notes after them.", "structure": {"cell": {"a": 5.069, "b": 15.183, "c": 7.121}, "sites": [["Ca", "2a", 0, 0, 0], ["Y", "2d", 0, 0, 0.5], ["Y", "4i", 0, 0.3356, 0], ["Y", "4j", 0, 0.3336, 0.5], ["Zn", "4l", 0, 0.5, 0.2613], ["Zn", "8n", 0, 0.1698, 0.2522]], "relaxed_in": "r²SCAN", "starting_structure": "a calculated one from the Alexandria database"}, "values": {"sites": {"Ca": {"Vzz_1e21_V_per_m2": 0.29, "asymmetry": 0.56, "isotope": "43Ca", "quadrupole_coupling_size_MHz": 0.284, "highest_NQR_line_MHz": 0.059}, "Y1": {"Vzz_1e21_V_per_m2": 3.11, "asymmetry": 0.29}, "Y2": {"Vzz_1e21_V_per_m2": -1.17, "asymmetry": 0.32}, "Y3": {"Vzz_1e21_V_per_m2": 0.35, "asymmetry": 0.74}, "Zn1": {"Vzz_1e21_V_per_m2": -1.01, "asymmetry": 0.11, "Vzz_axis": "along b", "isotope": "67Zn", "quadrupole_coupling_size_MHz": 2.97, "highest_NQR_line_MHz": 0.889}, "Zn2": {"Vzz_1e21_V_per_m2": 0.98, "asymmetry": 0.07, "Vzz_axis": "along its bonds to Ca and Y", "isotope": "67Zn", "quadrupole_coupling_size_MHz": 2.9, "highest_NQR_line_MHz": 0.87}}}, "ground_state": {"method": "r²SCAN", "program": "dft", "energy_above_hull_meV_per_atom": 6, "magnetic_order": "none"}, "notes_on_the_results": {"notes": ["At Ca, Y1, Y2 and Y3, a coarser mesh of k-points may change the gradient by up to a quarter, or by 0.04 × 10²¹ V/m² where it is small."]}, "run_times": {"this_property": ["r²SCAN single point with electric field gradients, 2 runs (12 atoms): 11 s (320 k-points) and 17 s (648 k-points) on 16 vCPUs (AMD EPYC)."]}}